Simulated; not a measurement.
{"formula": "Cu2TiIn", "space_group": "P6_3/mmc", "property": "orbital make-up of the electronic states", "method": {"name": "r²SCAN, with Löwdin's projections of the states", "program": "our DFT code", "known_error": "In our tests on 61 crystals, our DFT code and VASP agreed within 0.05 eV on a centre and 1 point on a share nine times in ten, but another choice of orbitals often changes a share by 10 to 60% of itself, and typically moves a centre by 0.1 eV, or by 0.3 for an early metal's d and 0.7 for a metal's p."}, "notes": ["Our DFT code projects the states on free atoms' orbitals, made orthogonal by Löwdin's method, and our own script averages over energy, so counts and shares are approximate.", "A shell's centre is the mean energy of the middle 80% of its filled states, over all its element's atoms, and its marks are the means around their 10% and 90% points. Its count includes its share of the bonds, so a formally empty shell has one too.", "Energies are from the Fermi level, and states are counted down to −12 eV, or −17 for Ti 3d, In 5s and In 5p. A shell may have gaps between its marks, so its centre is a mean and needn't be a level. Weight in a distant band can pull a mark far out, and the centre too.", "Densities of states are of both spins, and are converged to about 5%, except beside narrow peaks and in dips. Those at the Fermi level are averaged over about 0.1 eV, so beside a steep edge they take in its tail.", "The rest of the states lies in shells that aren't named, such as most elements' outer s, or in no orbital, as between the atoms. Most metals' empty p shells aren't projected on, so their neighbours' counts and shares take in part of that weight.", "These states are calculated without spin–orbit coupling, which would split In 5p."], "caution": "The crystal's structure or ground state is in some doubt; see the notes after the results.", "values": {"filled_shells": {"Cu 3d": {"electrons_per_atom": 9.7, "centre_eV": -3.59, "lower_mark_eV": -4.5, "upper_mark_eV": -2.6}, "Ti 3d": {"electrons_per_atom": 2.9, "centre_eV": -1.74, "lower_mark_eV": -4.8, "upper_mark_eV": -0.3}, "In 5s": {"electrons_per_atom": 1.2, "centre_eV": -6.51, "lower_mark_eV": -8.7, "upper_mark_eV": -2.3}, "In 5p": {"electrons_per_atom": 2.8, "centre_eV": -3.2, "lower_mark_eV": -6.4, "upper_mark_eV": -0.7}}, "states_at_the_fermi_level_per_eV_per_atom": 0.4, "mean_states_per_eV_per_atom_in_ranges_from_the_fermi_level": {"−1.5 to 0 eV": 0.57, "−0.3 to 0 eV": 0.42, "0 to 0.3 eV": 0.43, "0 to 1.5 eV": 0.9}, "shares_at_the_fermi_level_percent": {"Ti 3d": 67, "In 5p": 16, "Cu 3d": 10, "In 5s": 1, "the rest": 7}, "states_at_the_fermi_level_per_eV_per_atom_of_its_element": {"Cu 3d": 0.08, "Ti 3d": 1.08, "In 5s": 0.013, "In 5p": 0.26}}, "structure": {"cell": {"a": 4.304, "c": 7.687}, "sites": [["Cu", "4f", "1/3", "2/3", 0.5948], ["Ti", "2c", "1/3", "2/3", 0.25], ["In", "2a", 0, 0, 0]], "relaxed_in": "r²SCAN", "starting_structure": "a calculated one from the Alexandria database"}, "ground_state": {"method": "r²SCAN", "program": "our DFT code", "energy_above_hull_meV_per_atom": 48, "magnetic_order": "none"}, "notes_on_the_results": {"notes": ["Within 1.5 eV of the Fermi level the density of states, per eV and atom and averaged over about 0.1 eV, is highest (1.85) at +0.95 eV. It stays above half of that from +0.68 to +1.28 eV. Within 1.5 eV of the Fermi level it is lowest (0.40) at +0.05 eV.", "The remaining notes are on the crystal's structure and ground state.", "Another structure of this formula, a measured one (COD 1524872) in space group Fm-3m, lies 45 meV per atom below the crystal."]}, "run_times": {"this_property": ["Our DFT code, r²SCAN single point with density of states (8 atoms, 500 k-points, 2,916-point k-mesh for the density of states): 40 s on 4 vCPUs (Intel Xeon)."]}}